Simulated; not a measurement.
{"formula": "WO3", "space_group": "P6/mmm", "property": "phonon spectrum", "method": {"name": "harmonic phonons by finite displacements in r²SCAN", "program": "Our DFT code for the forces and phonopy 4.13 for the interpolation, with our own scripts for the force constants and sums", "known_error": "In our tests of r²SCAN, 11 of 136 crystals with a measured structure had an imaginary mode, and in 7 crystals whose lowest mode was at 20i to 73i cm⁻¹, VASP's lay within 9 cm⁻¹ of it."}, "notes": ["The force constants are from frozen waves at 6 distinct wavevectors, on a superlattice that is at least 14 Å across.", "The LO–TO splitting is from Born charges and ε∞ found by perturbation theory in our DFT code with r²SCAN.", "The zone's boundary is listed only where a wave doubles the cell.", "The dispersion's lines are in the reciprocal axes of the conventional cell, and run from Γ up to the wave that doubles the primitive cell. A point with * is interpolated, which is least sure for the lowest branches, and can make a real mode imaginary. At ζ = 0 the longitudinal modes have their shift for that direction.", "A negative frequency is an imaginary one.", "The values leave out spin–orbit coupling."], "caution": "Some of these results are doubtful; see the notes after them.", "values": {"has_imaginary_modes": true, "most_imaginary_frequency_cm-1": -308, "most_imaginary_at": "Γ", "highest_frequency_cm-1": 1043, "optical_frequencies_at_gamma_cm-1": [-308, -245, -245, -178, -168, -168, 93, 151, 151, 187, 187, 232, 301, 301, 334, 334, 341, 341, 343, 377, 407, 412, 412, 496, 507, 507, 558, 561, 561, 573, 675, 988, 988], "frequencies_at_zone_boundary_cm-1": {"M": [-254, -223, -185, -154, 36, 65, 134, 146, 151, 157, 184, 218, 219, 270, 281, 288, 296, 302, 310, 313, 336, 356, 367, 391, 435, 470, 486, 510, 538, 543, 557, 624, 653, 930, 967, 986], "A": [-139, -139, -122, -53, -5, -5, 108, 108, 243, 252, 252, 303, 331, 336, 336, 337, 337, 339, 339, 350, 350, 403, 411, 452, 452, 463, 488, 502, 504, 504, 522, 522, 588, 994, 1043, 1043], "L": [-130, -33, 102, 137, 154, 155, 157, 164, 167, 200, 249, 262, 269, 306, 312, 312, 334, 352, 360, 411, 414, 423, 437, 439, 443, 457, 464, 483, 512, 554, 559, 564, 588, 1010, 1027, 1043]}, "dispersion_cm-1": {"(ζ, 0, 0)": {"ζ = 0": [-308, -245, -178, -168, -168, 0, 0, 0, 93, 151, 151, 182, 187, 232, 293, 301, 334, 334, 341, 341, 343, 350, 377, 407, 412, 470, 496, 507, 507, 558, 561, 573, 675, 896, 988, 988], "ζ = 1/4*": [-286, -227, -174, -161, -63, 41, 63, 98, 140, 153, 181, 181, 184, 226, 296, 299, 313, 319, 327, 330, 337, 352, 373, 405, 420, 473, 490, 509, 521, 552, 568, 585, 669, 910, 980, 988], "ζ = 1/2": [-254, -223, -185, -154, 36, 65, 134, 146, 151, 157, 184, 218, 219, 270, 281, 288, 296, 302, 310, 313, 336, 356, 367, 391, 435, 470, 486, 510, 538, 543, 557, 624, 653, 930, 967, 986]}, "(ζ, ζ, 0)": {"ζ = 0": [-308, -245, -178, -168, -168, 0, 0, 0, 93, 151, 151, 182, 187, 232, 293, 301, 334, 334, 341, 341, 343, 350, 377, 407, 412, 470, 496, 507, 507, 558, 561, 573, 675, 896, 988, 988], "ζ = 1/3*": [-219, -219, -151, 99, 100, 100, 106, 106, 160, 193, 200, 200, 243, 245, 245, 269, 301, 306, 315, 315, 338, 338, 361, 361, 457, 457, 488, 511, 548, 548, 562, 632, 632, 935, 935, 1005], "ζ = 1/2": [-254, -223, -185, -154, 36, 65, 134, 146, 151, 157, 184, 218, 219, 270, 281, 288, 296, 302, 310, 313, 336, 356, 367, 391, 435, 470, 486, 510, 538, 543, 557, 624, 653, 930, 967, 986]}, "(0, 0, ζ)": {"ζ = 0": [-245, -245, -178, -168, -168, 0, 0, 0, 93, 151, 151, 187, 187, 232, 301, 301, 334, 334, 341, 341, 343, 377, 387, 407, 412, 412, 496, 507, 507, 558, 561, 561, 675, 927, 988, 988], "ζ = 1/4": [-173, -173, -132, 70, 70, 153, 170, 170, 180, 180, 181, 229, 248, 248, 256, 256, 311, 340, 340, 378, 378, 397, 402, 428, 428, 437, 492, 535, 544, 544, 549, 549, 637, 968, 1016, 1016], "ζ = 1/2": [-139, -139, -122, -53, -5, -5, 108, 108, 243, 252, 252, 303, 331, 336, 336, 337, 337, 339, 339, 350, 350, 403, 411, 452, 452, 463, 488, 502, 504, 504, 522, 522, 588, 994, 1043, 1043]}}, "density_of_states": {"bin_width_cm-1": 100, "percent_of_modes": [5, 17, 13, 18, 15, 13, 3, 0, 0, 4, 4], "percent_imaginary": 7.3}, "mean_frequency_cm-1": null, "zero_point_energy_meV_per_atom": null, "vibrational_entropy_J_per_K_mol_atoms": null, "isochoric_heat_capacity_J_per_K_mol_atoms": null}, "structure": {"cell": {"a": 7.381, "c": 3.797}, "sites": [["W", "3f", 0.5, 0, 0], ["O", "3g", 0.5, 0, 0.5], ["O", "6l", 0.2142, 0.4284, 0]], "relaxed_in": "r²SCAN", "starting_structure": "a calculated one from the Materials Project"}, "ground_state": {"method": "r²SCAN", "program": "our DFT code", "energy_above_hull_meV_per_atom": 48, "magnetic_order": "none"}, "notes_on_the_results": {"notes": ["There are imaginary modes at 6 of the 6 wavevectors that were calculated. The lowest calculated mode is 308i cm⁻¹ at Γ. It has 79% of its kinetic energy on O and 21% on W, and moves the atoms mostly along c. O moves furthest. So the crystal would distort at 0 K.", "The optical frequencies at Γ are without the shift of the longitudinal modes, which takes none above the highest.", "The sums over the modes don't count as values, since they need every mode to be real. With every imaginary mode, which is 7.3% of all, taken as a real one of the same size, the sums over the zone give a mean frequency of 375 cm⁻¹, a zero-point energy of 69.7 meV per atom, and at 298 K an entropy of 19.7 and a heat capacity of 18.8 J/(K·mol of atoms). The lowest gap in the spectrum runs from 675 to 896 cm⁻¹.", "The remaining notes are on the crystal's structure and ground state.", "The crystal lies 48 meV per atom above another structure of this formula, a measured one (COD 2106293) in space group P-1.", "At its size, the gap in r²SCAN is typically 20 to 40% too narrow, by our tests, and can be under half the real one."]}, "run_times": {"this_property": ["Our DFT code, r²SCAN single point (12 atoms, 432 k-points): 13 s on 4 vCPUs (AMD EPYC).", "Our DFT code, r²SCAN single point, 30 runs: from 15 s (12 atoms, 432 k-points) to 1.8 min (48 atoms, 108 k-points) on 16 vCPUs, summing to 23 min.", "Our DFT code, r²SCAN DFPT permittivity and Born charges with their ground state (12 atoms, 112 k-points, 396-point k-mesh for the density and further k-points of its own for the field's response): 30 s on 16 vCPUs (AMD EPYC).", "phonopy, phonon spectrum and thermal properties from given force constants (12 atoms): 5 s on 4 vCPUs (Intel Xeon).", "phonopy, phonon density of states from given force constants (12 atoms): 4 s on 4 vCPUs (Intel Xeon).", "phonopy, phonon dispersion from given force constants (12 atoms): 2 s on 4 vCPUs (Intel Xeon).", "Together these used 6.3 vCPU-hours."]}}